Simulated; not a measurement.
{"material": "amorphous SiO₂/largely crystalline HfO₂ with an oxide layer of 50% Dy and 50% Sn", "family": "dipole layers between amorphous silica and largely crystalline hafnia", "design": {"dopant": "Sn", "codopant": "Dy", "share": 50}, "added_cations_1e14_per_cm2": {"Dy": 3.63, "Sn": 3.63}, "method": "Learned potentials made this structure. NEP89 quenched the two films, and PET-MAD relaxed them, and then, with every mass set to 25 u, melted the middle of the stack at 5000 K, held it at 3200 K for 4.5 ps, cooled it to 1400 K in 9 ps and then to 100 K, and relaxed it. r²SCAN in our DFT code at 500 eV (PAW, Γ point, dipole correction) then relaxed it for up to 12 steps, towards 0.12 eV/Å. Atoms tagged 0 stayed where the potentials put them, and those tagged 2 moved as one body. The undoped stacks' and crystalline oxides' values were calculated beforehand in our DFT code, with the same PAW files. A threshold shift is the vacuum step of a blank, which is the same stack with a layer of HfO₂, less this stack's. The learned potential is poor for open 4f shells, so it melted Y in place of Dy, and only the DFT relaxation tells the two apart. There Dy is trivalent, with its 4f electrons held in the core, so their levels are left out of the gap.", "check_against_measurements": "This method missed its check: for six elements, differences between mean shifts were 0.32 V off, where 0.25 was allowed and predicting no change gives 0.44. That supports a large change's direction, and not its size. The other quantities are unchecked. Measured with Dy alone, in other stacks: about −0.25 V from a 1 nm cap, of which an unknown share reached the interface (Van Elshocht et al., Journal of Vacuum Science and Technology B 27, 209, 2009). No measured shift was compared for Sn.", "limits": "There is no silicon channel, gate metal or fixed charge, and the layer was put at the interface by hand. The potentials have no explicit long-range electrostatics. PET-MAD's energies favour large dipoles more than r²SCAN's do, so it probably exaggerates differences between layers. The slab's free faces can set its gap. The melt's height is fixed by an assumed volume for each oxide, which the added thickness mostly repeats.", "note": "This is one small glass. Its step scatters from glass to glass by 0.6 to 1.2 V, depending on the layer, so only the mean of many is a prediction. A state's shares are as our DFT code divides it among the atoms, and another division would give other shares.", "caution": "Some of these results are doubtful; see the notes after them.", "zero_of_the_shifts": "The blank only adds HfO₂ to HfO₂, which should shift nothing, yet its vacuum step lies 0.26 ± 0.05 V from that of the stack with no layer, for an unknown cause. So the zero of these shifts is unsure by about that much, and those from the blank were mostly more negative than the measured ones. This layer's mean shift is negative from the blank and positive from the stack with no layer, so the calculation doesn't show which way it moves a threshold.", "threshold_shift_of_all_cells_V": {"mean": -0.231, "standard_error": 0.069, "cells": 121, "mean_from_the_stack_with_no_layer": 0.03}, "r2SCAN": {"vacuum_step_hafnia_less_silica_eV": -2.462, "slab_gap_eV": 2.964, "highest_filled_state_shares": {"Si": 0.04, "O": 0.95, "Hf": 0.0, "Dy": 0.01, "Sn": 0.0}, "lowest_empty_state_shares": {"Si": 0.05, "O": 0.59, "Hf": 0.07, "Dy": 0.02, "Sn": 0.28}, "threshold_shift_V": 1.5, "largest_force_left_eV_per_angstrom": 0.108, "dopants": {"Dy": {"effective_coordination_number": 5.89, "oxygen_bond_angstrom": 2.295, "share_of_its_oxygens_on_Si": 0.41, "share_of_its_oxygens_on_Hf": 0.68}, "Sn": {"effective_coordination_number": 5.06, "oxygen_bond_angstrom": 2.022, "share_of_its_oxygens_on_Si": 0.42, "share_of_its_oxygens_on_Hf": 0.58}}, "Si_O_Si_bridges": 40, "oxygens_on_one_Si": 16, "O_O_bonds": 0}, "structure_from_the_learned_potentials": {"cell_angstrom": [10.5, 10.5, 29.0], "elements": "Si O Si O O Si Si O Si O O O O Si O Si O O O O Si O Si O O Si Si Si O O O O Si O O Si O O O Si O O O Si O Si O O O O O O O Si Si O O O O O O O Si Si Si O Si O O Si O O Hf Hf Hf Hf Hf O O O Hf Hf O Hf Hf O O O O O O Hf O O O O O O Hf Hf O Hf O O O O O O Hf O O O Hf O Hf O Hf Hf O O O O O Hf O Hf O O O O O Hf Hf O Hf Hf O O O O O O O O O O Dy O O O Dy O Sn O O O Sn O O Sn Dy O O Sn O Dy", "tags": "1111001010010000000001011110000101010010101000101011001100011111111100112221222221112211211212121111121211121212221211212212121212211221211121221111111111111111111111", "positions_angstrom": [[7.82, 5.103, 8.92], [4.839, 4.486, 11.433], [1.513, 1.918, 11.029], [0.325, 2.117, 12.134], [0.617, 8.298, 5.67], [5.634, 7.336, 8.35], [6.331, 5.034, 11.619], [6.863, 6.361, 8.8], [8.874, 9.707, 11.098], [8.092, 10.269, 7.746], [0.619, 5.64, 5.805], [4.716, 7.867, 9.574], [3.835, 1.949, 5.179], [0.667, 4.243, 6.636], [4.625, 6.351, 7.524], [8.202, 0.136, 6.152], [4.425, 3.103, 7.421], [7.179, 9.641, 5.34], [0.771, 4.534, 8.234], [8.822, 2.155, 8.38], [4.677, 1.736, 8.259], [7.354, 4.52, 10.391], [8.435, 2.931, 7.013], [2.244, 8.992, 9.742], [7.082, 4.592, 13.054], [2.975, 7.656, 13.365], [4.353, 0.95, 11.237], [1.352, 7.004, 6.266], [7.817, 1.752, 6.029], [5.42, 7.312, 5.178], [9.778, 3.491, 6.313], [7.745, 8.811, 11.806], [3.579, 0.453, 5.822], [5.915, 4.14, 15.338], [2.006, 3.444, 6.203], [3.588, 8.547, 10.493], [9.753, 10.49, 5.671], [1.272, 7.04, 7.899], [3.161, 7.532, 11.717], [5.799, 8.831, 5.744], [4.338, 9.827, 11.163], [2.869, 7.014, 5.717], [2.856, 1.283, 12.021], [7.788, 0.97, 8.794], [6.238, 1.427, 8.583], [0.658, 9.84, 6.167], [9.309, 5.792, 8.944], [2.009, 0.063, 5.613], [0.629, 5.118, 15.546], [0.725, 9.852, 7.776], [8.116, 0.422, 10.286], [10.016, 9.124, 10.058], [3.978, 0.544, 7.4], [3.627, 3.347, 6.025], [9.782, 5.815, 16.014], [1.078, 0.771, 9.989], [5.976, 8.555, 7.337], [4.214, 4.76, 5.426], [7.401, 4.099, 7.536], [1.704, 8.411, 13.943], [9.263, 0.674, 19.33], [4.093, 1.626, 9.788], [7.003, 5.111, 14.6], [0.49, 5.942, 8.967], [9.92, 1.164, 13.087], [2.986, 6.07, 13.749], [0.869, 9.77, 9.381], [8.436, 4.995, 15.486], [4.566, 9.791, 5.262], [4.319, 6.324, 5.922], [2.001, 3.296, 10.514], [1.178, 6.061, 10.383], [6.857, 4.442, 22.29], [9.444, 2.689, 23.389], [4.194, 9.691, 23.381], [2.698, 8.134, 18.4], [9.446, 9.689, 23.386], [8.297, 0.942, 23.814], [5.448, 6.19, 21.806], [2.726, 6.191, 22.001], [1.61, 4.442, 22.293], [0.129, 6.196, 19.61], [8.454, 1.72, 13.437], [5.079, 2.571, 16.356], [9.443, 6.188, 23.388], [5.488, 4.445, 23.765], [6.687, 7.974, 20.219], [1.28, 2.862, 18.128], [0.237, 7.944, 23.755], [1.393, 7.99, 20.176], [3.584, 8.36, 16.639], [1.61, 7.942, 22.285], [4.603, 1.304, 14.456], [8.296, 4.442, 23.817], [6.201, 0.99, 20.093], [0.237, 4.437, 23.762], [9.698, 7.434, 15.828], [4.706, 0.606, 16.975], [8.031, 4.38, 18.338], [7.986, 0.882, 17.487], [9.395, 4.444, 19.822], [6.859, 7.937, 22.286], [2.511, 0.052, 15.546], [2.723, 2.694, 22.005], [3.911, 2.599, 18.391], [1.399, 4.441, 20.165], [6.915, 6.132, 18.09], [0.199, 2.684, 21.807], [5.395, 2.85, 19.704], [7.978, 6.188, 21.995], [4.378, 8.391, 13.818], [5.444, 2.7, 21.805], [6.86, 0.942, 22.287], [2.723, 9.692, 21.993], [0.082, 9.702, 19.67], [5.486, 0.943, 23.754], [5.686, 6.227, 19.693], [10.426, 2.566, 19.561], [8.297, 7.935, 23.814], [6.78, 4.369, 20.118], [7.972, 2.694, 22.0], [3.047, 7.946, 23.812], [1.261, 0.938, 20.075], [4.194, 2.693, 23.391], [9.044, 2.669, 17.909], [1.608, 0.942, 22.287], [2.323, 3.572, 13.546], [3.047, 0.94, 23.812], [1.155, 9.536, 17.876], [0.196, 9.693, 21.801], [5.488, 7.942, 23.758], [4.396, 9.762, 15.524], [2.486, 1.651, 14.149], [3.046, 4.445, 23.822], [4.195, 6.192, 23.391], [5.493, 9.599, 19.62], [5.446, 9.688, 21.798], [1.705, 6.267, 18.319], [6.458, 2.949, 17.965], [4.381, 7.61, 19.279], [0.202, 6.187, 21.808], [9.09, 10.043, 16.634], [0.237, 0.937, 23.761], [7.97, 9.689, 22.004], [6.173, 6.66, 11.758], [6.845, 9.72, 18.079], [2.558, 0.953, 17.804], [6.412, 9.678, 14.358], [3.581, 4.951, 16.825], [6.738, 6.739, 14.646], [2.729, 4.987, 11.553], [9.552, 5.697, 17.667], [6.422, 8.028, 13.122], [5.691, 1.386, 12.018], [4.276, 4.718, 19.686], [2.957, 2.66, 15.858], [2.65, 4.369, 18.518], [0.451, 0.926, 14.359], [9.502, 7.952, 19.224], [6.606, 1.118, 13.792], [8.17, 7.991, 17.492], [6.91, 1.549, 15.804], [9.778, 10.23, 12.361], [2.515, 4.714, 15.171], [3.583, 9.954, 19.122], [0.521, 9.366, 15.493]]}, "structure_after_r2SCAN": {"cell_angstrom": [10.5, 10.5, 29.0], "elements": "Si O Si O O Si Si O Si O O O O Si O Si O O O O Si O Si O O Si Si Si O O O O Si O O Si O O O Si O O O Si O Si O O O O O O O Si Si O O O O O O O Si Si Si O Si O O Si O O Hf Hf Hf Hf Hf O O O Hf Hf O Hf Hf O O O O O O Hf O O O O O O Hf Hf O Hf O O O O O O Hf O O O Hf O Hf O Hf Hf O O O O O Hf O Hf O O O O O Hf Hf O Hf Hf O O O O O O O O O O Dy O O O Dy O Sn O O O Sn O O Sn Dy O O Sn O Dy", "tags": "1111001010010000000001011110000101010010101000101011001100011111111100112221222221112211211212121111121211121212221211212212121212211221211121221111111111111111111111", "positions_angstrom": [[7.841, 5.118, 8.87], [4.906, 4.524, 11.365], [1.582, 2.043, 10.85], [0.373, 2.258, 11.926], [0.617, 8.298, 5.67], [5.634, 7.336, 8.35], [6.376, 5.128, 11.515], [6.863, 6.361, 8.8], [8.97, 9.764, 11.086], [8.092, 10.269, 7.746], [0.619, 5.64, 5.805], [4.756, 7.926, 9.552], [3.835, 1.949, 5.179], [0.667, 4.243, 6.636], [4.625, 6.351, 7.524], [8.202, 0.136, 6.152], [4.425, 3.103, 7.421], [7.179, 9.641, 5.34], [0.771, 4.534, 8.234], [8.822, 2.155, 8.38], [4.677, 1.736, 8.259], [7.417, 4.546, 10.35], [8.435, 2.931, 7.013], [2.334, 9.124, 9.668], [7.183, 4.765, 12.936], [3.048, 7.784, 13.233], [4.38, 1.017, 11.157], [1.352, 7.004, 6.266], [7.817, 1.752, 6.029], [5.42, 7.312, 5.178], [9.778, 3.491, 6.313], [7.917, 8.769, 11.756], [3.579, 0.453, 5.822], [5.908, 4.409, 15.141], [2.006, 3.444, 6.203], [3.644, 8.646, 10.428], [9.753, 10.49, 5.671], [1.272, 7.04, 7.899], [3.174, 7.618, 11.6], [5.799, 8.831, 5.744], [4.42, 9.895, 11.138], [2.869, 7.014, 5.717], [2.875, 1.351, 11.901], [7.788, 0.97, 8.794], [6.238, 1.427, 8.583], [0.658, 9.84, 6.167], [9.31, 5.829, 8.868], [2.009, 0.063, 5.613], [0.629, 5.324, 15.208], [0.725, 9.852, 7.776], [8.153, 0.438, 10.285], [10.144, 9.192, 10.106], [3.978, 0.544, 7.4], [3.627, 3.347, 6.025], [9.828, 6.069, 15.71], [1.12, 0.887, 9.851], [5.976, 8.555, 7.337], [4.214, 4.76, 5.426], [7.401, 4.099, 7.536], [1.775, 8.536, 13.786], [9.293, 0.941, 18.995], [4.038, 1.655, 9.733], [7.043, 5.331, 14.445], [0.48, 5.955, 8.941], [9.948, 1.39, 12.924], [3.124, 6.212, 13.619], [0.934, 9.853, 9.35], [8.451, 5.176, 15.364], [4.566, 9.791, 5.262], [4.319, 6.324, 5.922], [2.137, 3.402, 10.366], [1.148, 6.09, 10.362], [6.903, 4.728, 21.904], [9.49, 2.975, 23.003], [4.24, 9.977, 22.996], [2.751, 8.401, 18.07], [9.492, 9.974, 23.0], [8.343, 1.228, 23.428], [5.494, 6.476, 21.42], [2.772, 6.477, 21.616], [1.656, 4.728, 21.907], [0.166, 6.483, 19.234], [8.487, 1.982, 13.192], [5.106, 2.801, 16.072], [9.489, 6.474, 23.002], [5.534, 4.731, 23.379], [6.742, 8.26, 19.834], [1.318, 3.154, 17.779], [0.283, 8.23, 23.369], [1.422, 8.274, 19.808], [3.714, 8.607, 16.367], [1.656, 8.228, 21.899], [4.652, 1.553, 14.22], [8.342, 4.728, 23.431], [6.286, 1.257, 19.709], [0.283, 4.723, 23.377], [9.72, 7.671, 15.462], [4.748, 0.844, 16.74], [8.091, 4.649, 17.932], [8.028, 1.119, 17.185], [9.444, 4.717, 19.439], [6.905, 8.223, 21.901], [2.571, 0.258, 15.262], [2.769, 2.98, 21.619], [3.936, 2.855, 18.118], [1.442, 4.724, 19.811], [6.969, 6.4, 17.71], [0.245, 2.97, 21.421], [5.466, 3.129, 19.342], [8.024, 6.474, 21.609], [4.45, 8.543, 13.637], [5.49, 2.986, 21.42], [6.906, 1.228, 21.901], [2.769, 9.978, 21.608], [0.114, 9.965, 19.289], [5.532, 1.229, 23.368], [5.752, 6.509, 19.312], [10.459, 2.846, 19.188], [8.343, 8.221, 23.428], [6.846, 4.657, 19.74], [8.018, 2.979, 21.614], [3.093, 8.231, 23.426], [1.304, 1.213, 19.682], [4.24, 2.979, 23.006], [9.09, 2.924, 17.558], [1.654, 1.227, 21.902], [2.323, 3.765, 13.312], [3.093, 1.226, 23.427], [1.195, 9.784, 17.504], [0.242, 9.979, 21.415], [5.534, 8.228, 23.372], [4.478, 10.013, 15.259], [2.491, 1.858, 13.924], [3.092, 4.731, 23.436], [4.241, 6.478, 23.005], [5.523, 9.876, 19.236], [5.492, 9.973, 21.413], [1.762, 6.536, 17.973], [6.512, 3.21, 17.623], [4.431, 7.885, 18.948], [0.248, 6.473, 21.422], [9.126, 10.298, 16.317], [0.283, 1.223, 23.375], [8.016, 9.975, 21.619], [6.146, 6.753, 11.645], [6.873, 9.949, 17.693], [2.582, 1.209, 17.496], [6.459, 9.893, 14.11], [3.622, 5.189, 16.537], [6.843, 6.963, 14.511], [2.807, 5.105, 11.422], [9.639, 6.01, 17.359], [6.448, 8.162, 12.952], [5.748, 1.524, 11.812], [4.344, 5.0, 19.336], [2.985, 2.871, 15.623], [2.706, 4.635, 18.216], [0.465, 1.221, 14.215], [9.539, 8.239, 18.848], [6.667, 1.332, 13.56], [8.194, 8.235, 17.109], [6.951, 1.8, 15.523], [9.798, 10.372, 12.378], [2.52, 4.881, 14.946], [3.59, 10.208, 18.818], [0.532, 9.607, 15.187]]}, "notes_on_the_results": {"known_limit": "Where our DFT code holds a lanthanide's 4f shell in the core, it uses pslibrary's PAW files with an added f projector. That projector was set by agreement with VASP, so a repeat in VASP isn't wholly independent. "}, "run_times": ["melt and quench of 2 cells with the learned potential PET-MAD, 64 runs (166 atoms): 2,540 to 7,335 s each on 4 vCPUs (AMD EPYC, Intel Xeon).", "r²SCAN relaxation in our DFT code, 127 runs (166 atoms): 110 to 2,167 s each on 16 vCPUs (AMD EPYC, Intel Xeon).", "HSE06 single point in our DFT code, 3 runs (166 atoms): 571 to 743 s each on 16 vCPUs (AMD EPYC)."]}